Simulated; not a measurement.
{"formula": "CsNbSe3", "space_group": "Cmc2_1", "property": "relaxed structure and formation energy", "method": {"name": "r²SCAN+rVV10", "program": "dft"}, "notes": ["A learned potential took the relaxation's first steps, and DFT finished it. No distortion of lower symmetry was looked for, except any that an order of spins or orbitals brings, so the crystal may be unstable against one.", "The hull is built from a list of measured and predicted phases of these elements, in the same method. Most of those were relaxed by a learned potential and then loosely by DFT, which in a few left the potential's cell as it was.", "In our tests the cohesive energies of 22 transition metals missed by 0.4 eV per atom on average, and a compound carries its elements' errors in proportion.", "A label such as Se1 counts that element's sites, in the structure's order.", "The formation energy is relative to bcc Cs, bcc Nb and trigonal Se."], "caution": "Some of these results are doubtful; see the notes after them.", "values": {"formation_energy_eV_per_atom": -1.172, "energy_above_hull_meV_per_atom": 0, "cohesive_energy_eV_per_atom": 4.3, "band_gap_eV": 0.16, "gap_is_direct": true, "least_direct_gap_eV": 0.16, "density_g_per_cm3": 5.09, "volume_Å3_per_atom": 30.2, "magnetic_order": "none", "dimensions_of_bonding": 3, "is_polar": true, "nearest_neighbours_Å": {"Nb–Se": 2.41, "Cs–Se": 3.74}, "neighbours": {"Cs": "12 Se at 3.74 to 4.05 Å [CsSe₁₂ anticuboctahedron]", "Nb": "6 Se at 2.41 to 2.89 Å and 2 Nb at 3.17 Å [NbSe₆ octahedron, uneven bonds, angles 78 to 103°]", "Se1": "2 Nb at 2.50 and 2.65 Å (76° apart) and 4 Cs (2 at 3.78, 1 at 3.80 and 1 at 4.05 Å)", "Se2": "2 Nb at 2.41 and 2.89 Å (73° apart) and 4 Cs (2 at 3.74, 1 at 3.77 and 1 at 3.81 Å)"}, "lowest_mixture_of_other_formulas": [{"formula": "Cs3NbSe4", "space_group": "Pnma", "share_of_atoms": 0.533, "formation_energy_eV_per_atom": -1.396}, {"formula": "NbSe3", "space_group": "P2_1/m", "share_of_atoms": 0.267, "formation_energy_eV_per_atom": -0.801, "structure_is_from": "the Materials Project"}, {"formula": "NbSe2", "space_group": "P6_3/mmc", "share_of_atoms": 0.2, "formation_energy_eV_per_atom": -1.009, "structure_is_from": "the Materials Project"}], "energy_above_that_mixture_meV_per_atom": -12}, "structure": {"cell": {"a": 7.546, "b": 12.975, "c": 6.169}, "sites": [["Cs", "4a", 0, 0.1584, 0], ["Nb", "4a", 0, 0.4718, 0.22], ["Se", "4a", 0, 0.3457, 0.5256], ["Se", "8b", 0.2398, 0.4131, 0.9928]], "relaxed_in": "r²SCAN+rVV10", "before_relaxation": {"source": "a calculated one from the Alexandria database", "space_group": "Cmc2_1", "cell": {"a": 7.785, "b": 13.421, "c": 6.204}, "sites": [["Cs", "4a", 0, 0.1577, 0], ["Nb", "4a", 0, 0.4711, 0.224], ["Se", "4a", 0, 0.3496, 0.5306], ["Se", "8b", 0.2336, 0.4154, 0.9914]]}}, "notes_on_the_results": {"notes": ["With a gap as narrow as this crystal's, r²SCAN+rVV10 can put the wrong valley lowest, as it does in Ge.", "Through its 6 Se, Nb shares faces with 2 Nb. That count leaves out Cs.", "Another structure of this formula, one from OQMD in space group P31c, lies 84 meV per atom above the crystal.", "No moments survive from a start with parallel spins.", "The band gap is direct, at Γ.", "In r²SCAN+rVV10, a gap as narrow as this crystal's is often half the real one, or less."], "on_the_method": {"known_error": "On compounds with a large volume per atom in our tests, it missed measured formation enthalpies by 0.06 eV per atom and volumes by 1.7% on average. Its competing phases and elements may have used any of our builds. Put on one zero, their energies agreed within 0.13 meV per atom in nine of ten, but about one magnetic run in fifty ended in another state."}}, "run_times": {"relaxation_and_ground_state": ["The learned potential PET-MAD, first guess at the structure, which DFT may not use (10 atoms): 14 s on 4 vCPUs (AMD EPYC).", "r²SCAN+rVV10 single point, 5 runs (10 atoms): from 12 s (48 k-points, light settings) to 28 s (120 k-points) on 4 vCPUs (Intel Xeon), summing to 1.9 min.", "r²SCAN+rVV10 relaxation (10 atoms, 72 k-points, 10 steps): 13 s on 16 vCPUs (AMD EPYC).", "r²SCAN+rVV10 single point with band energies (10 atoms, 80 k-points, bands at 84 k-points): 11 s on 16 vCPUs (AMD EPYC).", "r²SCAN+rVV10 single point with band energies (10 atoms, 80 k-points, bands at 4 k-points): 22 s on 4 vCPUs (Intel Xeon).", "Together these used 17 vCPU-minutes."]}}